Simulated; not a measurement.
{"material": "amorphous LaAlO₃", "defect": "electrons trapped by the film itself, singly and as a closed-shell pair", "method": "These results are calculated by density functional theory, in the hybrid HSE06 unless a key names another functional. The film is modelled by 6 periodic cells, with no surface, which were chosen from 8 for a low energy and a wide gap. First the learned potential PET-MAD-S 1.6 quenched them from the melt at about 60 K/ps, with springs to keep hot anions from pairing. r²SCAN then aged each by keeping whichever of over 100 local disturbances lowered it, and r²SCAN+rVV10 relaxed it to zero stress. Plain r²SCAN then relaxed its atoms once more. Each site is one cell, with the deepest trap that was found in it at each charge. A pair can lie elsewhere than a single carrier, or switch several bonds, so U needn't be one trap's. Our plane-wave PAW DFT code relaxed each charge at fixed volume and spin, first in r²SCAN (500 eV) from distorted starts and from the neighbouring charges' structures, and then in HSE06 (450 eV) from the best of those, at the k-point (¼, ¼, ¼), with Γ too for the band edges. Spin–orbit coupling and zero-point motion are left out. Charged cells have Kumagai and Oba's correction, and vertical levels that of Gake et al., both in our own code, with the film's dielectric constants from perturbation theory in r²SCAN, at Γ in one to three of its cells.", "known_error": "In our tests, mostly on vacancies, H and main-group guests in oxides and nitrides, a site's thermodynamic level in HSE06 moved by 0.05 eV in VASP at the same structures (root mean square), by 0.2 in a cell four times as large, and by 0.2 with 60% more starts, which moved a mean of six sites by 0.1. Most hardly moved, and a few by 1 eV or more. Those starts moved HSE06's vertical levels by 0.4 eV, and formation energies in both HSE06 and r²SCAN by 0.2, apart from two sites in Si₃N₄. Where we compared them, HSE06's gaps of such cells lay from about 1.5 eV under measured ones (SiO₂ and AlN) to about 1 over (Nb₂O₅), so whether a level near an edge is in a real film's gap isn't settled.", "check_against_measurements": "In HSE06, eleven vertical levels in amorphous oxides were 0.9 eV from measured absorption, photoemission and detrapping energies (root mean square), which misses our bar of 0.6, though an absorption also has the attraction that these leave out. The error in a change was 1.2 eV, against 2.1 for predicting none. HSE06's thermodynamic levels in two silicate glasses failed against redox potentials in melts: under 80% of pairs were in order, and changes were worse than predicting none. A melt compensates each charge and these cells don't, and the errors follow the defect's charge, by about 1 eV for each unit.", "definitions": "A level is the Fermi level at which two relaxed charges are equal in energy, whatever barrier lies between them. A vertical level keeps the atoms of its first charge, and has no attraction between electron and hole. Each method's edges are its own highest filled and lowest empty levels of the same cell with nothing added. They can be tail states, and they and the film's own traps can lie on the miscoordinated atoms that a fast quench leaves. U is the level at which a charge gains an electron less that at which it loses one. A carrier counts as spread if under about half of it lies in a sphere of 15 atoms' volume. So small a cell can't hold a shallow, hydrogen-like state. A state with no unpaired electron is spin-restricted. Each method has its own state of each charge, which is the lowest that it found, except that one with a spread carrier has to be 0.7 eV lower to count. Charges that weren't tried can be lower, as the film itself can trap further carriers. A bond is any contact within 0.45 Å of the covalent radii's sum that no third atom bridges at over 80°. An atom's spin or share is that in its Voronoi cell.", "charges_tried": ["0", "−1", "−2"], "site": "5 of 6", "the_host_cells_atoms_by_number_of_bonds_in_r2scan": {"Al": {"4": 17, "5": 4}, "La": {"5": 2, "6": 3, "7": 13, "8": 3}, "O": {"3": 23, "4": 38, "5": 2}}, "structure_before_relaxing_made_from_the_r2scan_host": {"lattice_angstrom": [[12.096, -0.073, 0.108], [-0.079, 11.02, -0.047], [0.104, -0.046, 11.244]], "positions_angstrom": {"Al1": [0.77, 8.32, 5.55], "Al2": [2.89, 8.77, 4.11], "Al3": [4.6, 5.72, 1.09], "Al4": [5.71, 1.34, 2.55], "Al5": [9.34, 0.6, 2.74], "Al6": [5.94, 9.63, 8.11], "Al7": [11.64, 0.06, 6.78], "Al8": [9.26, 5.46, 4.61], "Al9": [7.1, 4.08, 8.03], "Al10": [11.42, 5.72, 6.35], "Al11": [1.93, 6.3, 7.54], "Al12": [6.08, 7.78, 10.46], "Al13": [5.08, 6.49, 6.6], "Al14": [11.59, 6.5, 3.32], "Al15": [3.02, 8.82, 7.15], "Al16": [7.51, 5.33, 10.33], "Al17": [8.92, 10.6, 7.87], "Al18": [7.37, 9.77, 1.69], "Al19": [12.08, 1.27, 9.54], "Al20": [9.85, -0.16, 10.96], "Al21": [2.77, 9.16, 10.23], "La22": [2.31, 1.0, 4.18], "La23": [10.64, 4.57, 9.66], "La24": [2.7, 2.01, 0.45], "La25": [9.86, 9.1, 4.39], "La26": [9.48, 7.28, 0.85], "La27": [8.74, 2.22, 5.39], "La28": [1.43, 6.04, 11.43], "La29": [11.6, 3.18, 2.11], "La30": [7.63, 3.83, 2.19], "La31": [2.76, 5.39, 3.71], "La32": [8.23, 7.25, 7.61], "La33": [3.66, 0.78, 8.26], "La34": [4.22, 4.38, 9.4], "La35": [6.47, 6.92, 3.92], "La36": [6.75, 1.45, 10.27], "La37": [4.19, 9.48, 1.5], "La38": [0.3, 10.07, 1.31], "La39": [5.9, 10.49, 5.09], "La40": [1.32, 3.11, 7.17], "La41": [5.02, 3.24, 5.57], "La42": [11.62, 8.39, 9.1], "O43": [11.49, 2.68, 8.63], "O44": [7.3, 10.29, 7.16], "O45": [4.6, 9.65, 7.0], "O46": [2.32, 9.49, 5.63], "O47": [11.35, 8.01, 2.48], "O48": [9.45, 2.34, 2.91], "O49": [8.75, 7.04, 5.16], "O50": [3.62, 3.14, 7.52], "O51": [7.16, 2.69, 7.01], "O52": [4.24, 8.27, 10.6], "O53": [6.11, 10.66, 2.53], "O54": [11.71, 9.58, 5.78], "O55": [2.76, 3.28, 4.66], "O56": [4.47, 2.16, 10.04], "O57": [4.62, 8.75, 3.91], "O58": [11.27, 0.91, 11.1], "O59": [-0.23, -0.1, 8.42], "O60": [3.54, 6.91, 1.84], "O61": [8.41, 5.06, 8.61], "O62": [12.29, 3.92, 11.41], "O63": [4.32, 0.97, 5.65], "O64": [11.53, 6.98, 5.07], "O65": [2.51, 9.65, 8.6], "O66": [7.77, 4.57, 4.43], "O67": [1.98, 5.44, 9.04], "O68": [6.65, 3.78, 9.73], "O69": [1.1, 1.65, 2.17], "O70": [12.77, 1.2, 6.09], "O71": [11.29, 6.51, 10.73], "O72": [5.56, -0.17, 9.3], "O73": [1.31, 8.35, 10.8], "O74": [10.83, -0.25, 2.89], "O75": [5.66, 6.04, -0.34], "O76": [2.19, 9.79, 2.88], "O77": [5.73, 5.24, 2.34], "O78": [1.04, 5.3, 6.37], "O79": [2.63, 10.62, 0.06], "O80": [8.4, 11.07, 4.15], "O81": [8.85, 0.26, 9.56], "O82": [6.43, 9.0, 0.47], "O83": [10.46, 9.27, 11.1], "O84": [8.1, 8.48, 2.64], "O85": [10.34, 4.51, 5.63], "O86": [10.87, 6.28, 7.9], "O87": [10.03, 5.63, 3.01], "O88": [1.72, 1.71, 9.43], "O89": [9.61, 9.0, 7.96], "O90": [6.29, 7.61, 6.07], "O91": [1.84, 7.41, 4.37], "O92": [8.64, 4.79, 0.24], "O93": [3.54, 7.05, 7.26], "O94": [5.81, 5.16, 7.52], "O95": [4.0, 1.18, 2.36], "O96": [3.38, 4.54, 0.5], "O97": [6.25, 8.08, 8.74], "O98": [9.91, 0.51, 6.69], "O99": [7.94, 7.06, 10.34], "O100": [1.18, 7.84, 7.22], "O101": [4.66, 5.67, 5.09], "O102": [8.62, 0.02, 1.17], "O103": [6.44, 2.14, 1.2], "O104": [12.73, 5.33, 2.68], "O105": [6.43, 2.05, 4.0]}}, "gap_in_hse06_ev": 5.19, "gap_in_r2scan_ev": 4.09, "levels": [{"charges": "0/−1", "above_valence_edge_in_hse06_ev": 4.81, "below_conduction_edge_in_hse06_ev": 0.39, "above_valence_edge_in_r2scan_ev": 3.91}, {"charges": "−1/−2", "above_valence_edge_in_hse06_ev": 5.39, "below_conduction_edge_in_hse06_ev": -0.2, "above_valence_edge_in_r2scan_ev": 4.63, "notes_on_hse06": ["Here it lies above the conduction edge, so charge −2 is at best metastable."]}, {"charges": "0/−2", "above_valence_edge_in_hse06_ev": 5.1, "below_conduction_edge_in_hse06_ev": 0.09, "above_valence_edge_in_r2scan_ev": 4.27}], "vertical_levels": [{"from_charge": "−1", "to_charge": "0", "above_valence_edge_in_hse06_ev": 3.66, "below_conduction_edge_in_hse06_ev": 1.53}, {"from_charge": "−2", "to_charge": "−1", "above_valence_edge_in_hse06_ev": 4.34, "below_conduction_edge_in_hse06_ev": 0.85}], "u_by_charge_in_hse06_ev": {"−1": 0.59}, "states_in_hse06": [{"charge": "0", "unpaired_electrons": 0, "lowest_of_the_charges_tried_at_fermi_levels": "below 4.81 eV", "unpaired_electrons_tried_in_either_method": [0], "starts": {"HSE06": 1, "r²SCAN": 2}, "largest_force_ev_per_angstrom": 0.045}, {"charge": "−1", "unpaired_electrons": 1, "carriers": "bound", "lowest_of_the_charges_tried_at_fermi_levels": "above 4.81 eV", "correction_included_in_hse06_ev": 0.1, "atoms_with_most_spin": [{"atom": "La35", "spin": 0.23, "bonds": "O at 2.33, O at 2.51, O at 2.53, O at 2.61, O at 2.63, O at 2.68, O at 2.76 Å"}, {"atom": "La30", "spin": 0.22, "bonds": "O at 2.32, O at 2.35, O at 2.41, O at 2.45, O at 2.52, O at 2.88 Å"}, {"atom": "La26", "spin": 0.19, "bonds": "O at 2.35, O at 2.42, O at 2.51, O at 2.56, O at 2.63, O at 2.75, O at 2.77 Å"}], "other_minima": [{"uncorrected_energy_over_this_in_hse06_ev": 0.23, "unpaired_electrons": 1}, {"uncorrected_energy_over_this_in_hse06_ev": 0.38, "unpaired_electrons": 1}, {"uncorrected_energy_over_this_in_hse06_ev": 0.52, "unpaired_electrons": 1}], "unpaired_electrons_tried_in_either_method": [1], "starts": {"HSE06": 6, "r²SCAN": 15}, "largest_force_ev_per_angstrom": 0.011, "relaxed_positions_of_atoms_that_moved_over_0.15_angstrom": {"La26": [9.42, 7.19, 0.97], "O77": [5.45, 5.1, 2.45], "O87": [10.21, 5.55, 3.05]}}, {"charge": "−2", "unpaired_electrons": 0, "carriers": "bound", "correction_included_in_hse06_ev": 0.34, "trapped_pairs": [{"what": "a pair of electrons", "mainly_on": [{"atom": "La29", "share": 0.16, "bonds": "O at 2.26, O at 2.28, O at 2.41, O at 2.51, O at 3.15 Å"}, {"atom": "La27", "share": 0.12, "bonds": "O at 2.33, O at 2.37, O at 2.57, O at 2.58, O at 2.60 Å"}, {"atom": "La40", "share": 0.1, "bonds": "O at 2.28, O at 2.35, O at 2.36, O at 2.39, O at 2.65, O at 3.02 Å"}]}], "unpaired_electrons_tried_in_either_method": [0], "starts": {"HSE06": 1, "r²SCAN": 18}, "largest_force_ev_per_angstrom": 0.019, "relaxed_positions_of_atoms_that_moved_over_0.15_angstrom": {"Al7": [11.87, -0.04, 6.89], "Al8": [9.19, 5.63, 4.62], "La23": [10.64, 4.5, 9.81], "La27": [9.22, 2.26, 5.53], "La29": [11.66, 3.14, 2.25], "La33": [3.59, 0.79, 8.07], "La37": [4.18, 9.67, 1.5], "La40": [1.18, 3.1, 7.24], "La41": [5.17, 3.26, 5.48], "La42": [11.62, 8.24, 9.19], "O43": [11.39, 2.58, 8.7], "O49": [8.73, 7.24, 5.15], "O50": [3.52, 3.16, 7.37], "O51": [7.48, 2.79, 6.98], "O55": [3.26, 3.2, 4.19], "O56": [4.45, 2.16, 9.87], "O59": [-0.24, -0.25, 8.54], "O60": [3.39, 6.66, 1.82], "O61": [8.4, 5.25, 8.68], "O63": [4.51, 0.98, 5.66], "O66": [7.66, 4.86, 4.32], "O69": [1.12, 1.56, 2.06], "O70": [13.34, 0.89, 6.56], "O72": [5.56, -0.1, 9.16], "O75": [5.56, 6.06, -0.47], "O77": [5.86, 5.37, 2.15], "O82": [6.37, 9.15, 0.46], "O85": [10.09, 4.68, 5.79], "O86": [11.1, 6.08, 8.02], "O91": [1.73, 7.46, 4.25], "O95": [4.01, 1.07, 2.15], "O96": [3.43, 4.44, 0.35], "O98": [10.1, 0.43, 6.75], "O99": [7.86, 7.12, 10.58], "O105": [6.39, 2.23, 3.78]}}]}